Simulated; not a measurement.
{"formula": "ZnGe2As3", "space_group": "Cc", "property": "relaxed structure and formation energy", "method": {"name": "r²SCAN", "program": "dft", "known_error": "On compounds other than oxides and halides in our tests, it missed measured formation enthalpies by 0.06 eV per atom and volumes by 1.6% on average. Its competing phases and elements may have used any of our builds. Put on one zero, their energies agreed within 0.13 meV per atom in nine of ten, but about one magnetic run in fifty ended in another state."}, "notes": ["A learned potential took the relaxation's first steps, and DFT finished it. No distortion of lower symmetry was looked for, except any that an order of spins or orbitals brings, so the crystal may be unstable against one.", "The hull is built from a list of measured and predicted phases of these elements, in the same method. Most of those were relaxed by a learned potential and then loosely by DFT, which in a few left the potential's cell as it was.", "The states at the Fermi level are averaged over about 0.1 eV.", "A label such as Ge1 counts that element's sites, in the structure's order.", "The formation energy is relative to hcp Zn, diamond Ge and black As (not its usual form).", "Our list of phases has no other structure of this formula, so none was compared."], "structure": {"cell": {"a": 6.85, "b": 11.912, "c": 7.395, "beta": 110.95}, "sites": [["Zn", "4a", 0, 0.085, 0], ["Ge", "4a", 0.0082, 0.2449, 0.5077], ["Ge", "4a", 0.012, 0.4169, 0.9937], ["As", "4a", 0.3883, 0.0835, 0.1234], ["As", "4a", 0.3944, 0.2473, 0.6408], ["As", "4a", 0.3933, 0.4206, 0.1436]], "relaxed_in": "r²SCAN", "before_relaxation": {"source": "a calculated one from the Alexandria database", "space_group": "Cc", "cell": {"a": 6.978, "b": 12.169, "c": 7.415, "beta": 110.38}, "sites": [["Zn", "4a", 0, 0.0844, 0], ["Ge", "4a", 0.0077, 0.2462, 0.5084], ["Ge", "4a", 0.0127, 0.4169, 0.9987], ["As", "4a", 0.3852, 0.0836, 0.1259], ["As", "4a", 0.3919, 0.2492, 0.64], ["As", "4a", 0.3927, 0.4203, 0.1418]]}}, "values": {"formation_energy_eV_per_atom": -0.05, "energy_above_hull_meV_per_atom": 123, "cohesive_energy_eV_per_atom": 3.02, "band_gap_eV": 0.0, "states_at_fermi_level_per_eV_per_atom": 0.33, "unenhanced_sommerfeld_coefficient_mJ_per_K2_per_mol_of_atoms": 0.77, "density_g_per_cm3": 5.13, "volume_Å3_per_atom": 23.48, "magnetic_order": "none", "dimensions_of_bonding": 3, "is_polar": true, "nearest_neighbours_Å": {"Ge–As": 2.45, "Zn–As": 2.46}, "neighbours": {"Zn": "4 As (1 at 2.46, 1 at 2.47 and 2 at 2.48 Å) [ZnAs₄ tetrahedron, angles 105 to 117°]", "Ge1": "4 As (3 at 2.47 and 1 at 2.54 Å) [GeAs₄ tetrahedron, angles 107 to 116°]", "Ge2": "4 As at 2.45 to 2.56 Å [GeAs₄ tetrahedron, angles 104 to 115°]", "As1": "3 Ge (1 at 2.47, 1 at 2.48 and 1 at 2.56 Å) and 1 Zn at 2.48 Å", "As2": "3 Ge (1 at 2.47, 1 at 2.51 and 1 at 2.54 Å) and 1 Zn at 2.48 Å", "As3": "2 Ge at 2.45 and 2.47 Å and 2 Zn at 2.46 and 2.47 Å"}, "shortest_distances_of_other_pairs_Å": {"Ge–Ge": 3.88, "Zn–Ge": 3.88}, "lowest_mixture_of_other_formulas": [{"formula": "ZnGeAs2", "space_group": "I-42d", "share_of_atoms": 0.667, "formation_energy_eV_per_atom": -0.229, "structure_is_from": "the Materials Project"}, {"formula": "GeAs", "space_group": "C2/m", "share_of_atoms": 0.333, "formation_energy_eV_per_atom": -0.061, "structure_is_from": "the Materials Project"}], "energy_above_that_mixture_meV_per_atom": 123}, "notes_on_the_results": {"notes": ["Through its 4 As, Zn shares corners with 2 Zn (Zn–As–Zn 117°) and 10 Ge. Through its 4 As, each Ge shares corners with 5 Zn and 7 Ge (Ge–As–Ge 104 to 118°).", "No moments survive from a start with parallel spins."]}, "run_times": {"relaxation_and_ground_state": ["The learned potential PET-MAD, first guess at the structure, which DFT may not use (12 atoms): 11 s on 4 vCPUs (AMD EPYC).", "r²SCAN single point, 2 runs (12 atoms): 34 s (5×5×5 k-mesh, light settings) and 38 s (36 k-points, spin-polarised) on 4 vCPUs (Intel Xeon).", "r²SCAN single point, 2 runs (12 atoms): 16 s (5×5×5 k-mesh, spin-polarised, light settings) and 38 s (360 k-points) on 16 vCPUs (Intel Xeon).", "r²SCAN relaxation (12 atoms, 135 k-points, 7 steps): 16 s on 16 vCPUs (AMD EPYC).", "r²SCAN single point with band energies (12 atoms, 180 k-points, bands at 227 k-points): 16 s on 16 vCPUs (AMD EPYC).", "Together these used 28 vCPU-minutes."]}}